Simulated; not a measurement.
{"formula": "Y3OsO7", "space_group": "C222_1", "property": "orbital make-up of the electronic states", "method": {"name": "r²SCAN, with Löwdin's projections of the states", "program": "our DFT code", "known_error": "In our tests on 61 crystals, our DFT code and VASP agreed within 0.05 eV on a centre and 1 point on a share nine times in ten, but another choice of orbitals often changes a share by 10 to 60% of itself, and typically moves a centre by 0.1 eV, or by 0.3 for an early metal's d and 0.7 for a metal's p."}, "notes": ["Our DFT code projects the states on free atoms' orbitals, made orthogonal by Löwdin's method, and our own script averages over energy, so counts and shares are approximate.", "A shell's centre is the mean energy of the middle 80% of its filled states, over all its element's atoms, and its marks are the means around their 10% and 90% points. Its count includes its share of the bonds, so a formally empty shell has one too.", "What a shell has below the lowest energy that is counted, as in the 2s bands of N, O and F, is left out, so its count can be short.", "Energies are from the valence-band top, and states are counted down to −12 eV. A shell may have gaps between its marks, so its centre is a mean and needn't be a level. Weight in a distant band can pull a mark far out, and the centre too.", "The shares of the highest filled and the lowest empty state are means over any states that are degenerate with them. Those within 0.3 eV can differ, since a flatter band nearby can outweigh that state.", "The rest of the states lies in shells that aren't named, such as most elements' outer s, or in no orbital, as between the atoms. Most metals' empty p shells aren't projected on, so their neighbours' counts and shares take in part of that weight.", "The d shell of Y is wide enough to take in part of the neighbours' states, so its weight in the filled states can be too high.", "These states are calculated without spin–orbit coupling, which would split Os 5d.", "The remaining notes are on the crystal's structure and ground state.", "With spin–orbit coupling a gap in r²SCAN is usually too narrow, so it needn't be nearer the real one than the gap without.", "The magnetic orders were compared without spin–orbit coupling, which is strong on Os, and can change which is lowest.", "r²SCAN can choose the wrong magnetic order, or give one to a crystal that really has none."], "caution": "The crystal's structure or ground state is in some doubt; see the notes after the results.", "structure": {"cell": {"a": 7.416, "b": 10.441, "c": 7.374}, "sites": [["Y", "4a", 0.004, 0, 0], ["Y", "8c", 0.2339, 0.2665, 0.7508], ["Os", "4a", 0.4999, 0, 0], ["O", "4b", 0, 0.1306, 0.25], ["O", "4b", 0, 0.5655, 0.25], ["O", "4b", 0, 0.8623, 0.25], ["O", "8c", 0.195, 0.3762, 0.0291], ["O", "8c", 0.1974, 0.3767, 0.4723]], "relaxed_in": "r²SCAN", "starting_structure": "a calculated one from the Alexandria database"}, "values": {"filled_shells": {"Y 4d": {"electrons_per_atom": 1.1, "centre_eV": -3.53, "lower_mark_eV": -5.7, "upper_mark_eV": -1.9}, "Os 5d": {"electrons_per_atom": 5.2, "centre_eV": -4.32, "lower_mark_eV": -6.9, "upper_mark_eV": -0.3}, "O 2p": {"electrons_per_atom": 4.9, "centre_eV": -3.25, "lower_mark_eV": -5.9, "upper_mark_eV": -1.5}}, "shares_within_0.3_eV_of_the_valence_band_top_percent": {"O 2p": 47, "Os 5d": 47, "Y 4d": 4, "the rest": 3}, "shares_within_0.3_eV_of_the_conduction_band_bottom_percent": {"Os 5d": 68, "O 2p": 25, "Y 4d": 3, "the rest": 4}, "shares_of_the_highest_filled_state_percent": {"O 2p": 49, "Os 5d": 46, "Y 4d": 3, "the rest": 3}, "shares_of_the_lowest_empty_state_percent": {"Os 5d": 69, "O 2p": 22, "Y 4d": 4, "the rest": 5}}, "ground_state": {"method": "r²SCAN", "program": "our DFT code", "energy_above_hull_meV_per_atom": 0, "magnetic_order": "antiferromagnetic"}, "notes_on_the_results": {"notes": ["The remaining notes are on the crystal's structure and ground state.", "The crystal's structure is within 0.1 Å of space group Cmcm.", "Without a U, the gap in r²SCAN of a compound with moments on an open d shell can be several times too narrow."]}, "run_times": {"this_property": ["Our DFT code, r²SCAN single point with density of states (22 atoms, 4×4×4 k-mesh, 648-point k-mesh for the density of states, spin-polarised): 4.4 min on 16 vCPUs (Intel Xeon)."]}}